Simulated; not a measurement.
{"material": "amorphous SiO₂/largely crystalline HfO₂ with an oxide layer of 50% Cs and 50% Gd", "family": "dipole layers between amorphous silica and largely crystalline hafnia", "design": {"dopant": "Gd", "codopant": "Cs", "share": 50}, "added_cations_1e14_per_cm2": {"Cs": 3.63, "Gd": 3.63}, "method": "Learned potentials made this structure. NEP89 quenched the two films, and PET-MAD relaxed them, and then, with every mass set to 25 u, melted the middle of the stack at 5000 K, held it at 3200 K for 4.5 ps, cooled it to 1400 K in 9 ps and then to 100 K, and relaxed it. r²SCAN in VASP at 420 eV (PAW, Γ point, dipole correction) then relaxed it for up to 12 steps, towards 0.12 eV/Å. Atoms tagged 0 stayed where the potentials put them, and those tagged 2 moved as one body. A threshold shift is the vacuum step of a blank, which is the same stack with a layer of HfO₂, less this stack's. The learned potential is poor for open 4f shells, so it melted Y in place of Gd, and only the DFT relaxation tells the two apart. There Gd is trivalent, with its 4f electrons held in the core, so their levels are left out of the gap. Our DFT code has no PAW file of Eu, Gd or Yb with 4f in the core, so VASP calculated these cells. The undoped ones are our DFT code's.", "check_against_measurements": "This method missed its check: for six elements, differences between mean shifts were 0.32 V off, where 0.25 was allowed and predicting no change gives 0.44. That supports a large change's direction, and not its size. The other quantities are unchecked. No measured shift was compared for Cs. Measured with Gd alone, in other stacks: about −0.35 V from a cap of unknown dose, though +0.11 V without the gate's silicon overlayer (Caraveo-Frescas et al., Applied Physics Letters, 2012).", "limits": "There is no silicon channel, gate metal or fixed charge, and the layer was put at the interface by hand. The potentials have no explicit long-range electrostatics. PET-MAD's energies favour large dipoles more than r²SCAN's do, so it probably exaggerates differences between layers. The slab's free faces can set its gap. The melt's height is fixed by an assumed volume for each oxide, which the added thickness mostly repeats.", "note": "This is one small glass. Its step scatters from glass to glass by 0.6 to 1.2 V, depending on the layer, so only the mean of many is a prediction. A state's shares are of its weight inside VASP's PAW spheres, and another division would give other shares.", "zero_of_the_shifts": "The blank only adds HfO₂ to HfO₂, which should shift nothing, yet its vacuum step lies 0.26 ± 0.05 V from that of the stack with no layer, for an unknown cause. So the zero of these shifts is unsure by about that much, and those from the blank were mostly more negative than the measured ones.", "threshold_shift_of_all_cells_V": {"mean": -1.103, "standard_error": 0.09, "cells": 126, "mean_from_the_stack_with_no_layer": -0.842}, "r2SCAN": {"vacuum_step_hafnia_less_silica_eV": 0.257, "slab_gap_eV": 3.657, "highest_filled_state_shares": {"Si": 0.0, "O": 0.95, "Hf": 0.05, "Cs": 0.0, "Gd": 0.0}, "lowest_empty_state_shares": {"Si": 0.04, "O": 0.3, "Hf": 0.41, "Cs": 0.11, "Gd": 0.13}, "threshold_shift_V": -2.169, "largest_force_left_eV_per_angstrom": 0.345, "dopants": {"Cs": {"effective_coordination_number": 7.05, "oxygen_bond_angstrom": 3.164, "share_of_its_oxygens_on_Si": 0.59, "share_of_its_oxygens_on_Hf": 0.36}, "Gd": {"effective_coordination_number": 5.1, "oxygen_bond_angstrom": 2.277, "share_of_its_oxygens_on_Si": 0.16, "share_of_its_oxygens_on_Hf": 0.79}}, "Si_O_Si_bridges": 46, "oxygens_on_one_Si": 4, "O_O_bonds": 0}, "structure_from_the_learned_potentials": {"cell_angstrom": [10.5, 10.5, 30.0], "elements": "Si Si O O O O Si Si O Si Si Si O O Si O O O O O Si Si Si O Si Si O O Si Si O Si O O O O O Si Si O O O O O O O O O O O Si O Si O O O Si O O O Si O O O O O O O O Si Si O O O O O O O O Hf Hf O Hf Hf O O Hf O O Hf Hf O O O Hf O O O O O O O Hf O O Hf Hf Hf Hf O O Hf Hf O O O Hf Hf O O O O O O Hf O O Hf Hf O O O O Hf O O Hf O O O Hf O Hf O O Cs Gd O O Gd O Cs O Cs Cs Gd O O O Gd", "tags": "0101000101110111110101010110000011101111000110111011010110100001100110101222221122222221122112121212111111122221122122211121221212122111112211111111111111111111", "positions_angstrom": [[0.085, 1.847, 6.339], [1.012, 8.116, 9.342], [5.733, 1.923, 9.001], [1.328, 2.766, 11.47], [9.48, 2.924, 5.707], [9.494, 8.159, 6.278], [8.336, 3.964, 6.334], [0.984, 8.908, 12.352], [6.788, 7.422, 6.049], [2.986, 2.563, 11.303], [6.837, 2.1, 10.18], [3.446, 10.33, 12.304], [6.843, 3.628, 5.76], [3.329, 6.336, 11.607], [4.418, 7.49, 11.294], [2.375, 5.201, 13.906], [5.71, 7.192, 12.202], [9.933, 9.282, 12.738], [8.656, 5.58, 6.23], [8.021, 7.537, 13.265], [0.212, 9.227, 6.63], [0.237, 3.932, 11.198], [4.4, 2.756, 8.606], [4.714, 0.188, 13.252], [8.275, 7.118, 6.71], [8.726, 7.19, 9.812], [1.192, 8.907, 10.752], [4.267, 8.167, 5.267], [3.259, 9.254, 6.018], [3.869, 7.798, 8.386], [1.657, 8.867, 5.906], [5.261, 3.991, 6.021], [6.627, 1.733, 14.163], [8.246, 5.884, 10.624], [1.355, 7.459, 12.991], [4.216, 2.88, 5.396], [3.187, 0.942, 11.173], [6.262, 0.755, 12.988], [6.668, 6.589, 13.368], [3.542, 3.215, 9.905], [1.594, 2.156, 5.79], [10.28, 0.24, 6.143], [2.362, 7.375, 8.814], [4.783, 7.68, 9.73], [1.97, 10.042, 13.03], [8.092, 7.309, 8.331], [8.358, 1.724, 9.658], [3.745, 3.102, 12.576], [6.966, 3.638, 10.692], [3.715, 9.208, 7.588], [7.918, 4.605, 11.546], [8.351, 8.472, 10.779], [5.203, 6.975, 5.946], [7.165, 5.096, 12.89], [8.313, 3.641, 7.915], [7.382, 9.997, 12.923], [8.377, 8.848, 12.37], [0.012, 2.103, 7.94], [10.327, 7.048, 9.6], [4.516, 6.73, 7.386], [3.172, 1.799, 6.066], [5.078, 5.465, 5.321], [3.427, 1.845, 7.678], [0.925, 5.323, 11.614], [10.144, 3.812, 9.716], [3.462, 0.288, 5.51], [4.916, 3.97, 7.633], [3.787, 8.896, 11.697], [6.354, 1.226, 11.429], [9.313, 2.744, 8.808], [2.058, 6.007, 12.565], [0.502, 9.185, 8.248], [0.466, 9.551, 20.999], [4.372, 4.291, 22.92], [1.896, 2.536, 24.678], [4.705, 6.041, 24.732], [9.955, 2.534, 24.732], [1.896, 6.038, 24.678], [5.804, 2.6, 20.945], [9.775, 6.188, 18.5], [3.262, 9.538, 23.205], [7.145, 9.54, 24.676], [5.85, 7.787, 24.306], [0.598, 4.283, 24.307], [4.372, 0.789, 22.921], [1.845, 7.789, 22.719], [0.598, 7.784, 24.306], [0.533, 0.373, 18.826], [8.352, 6.05, 17.116], [0.601, 0.784, 24.308], [8.513, 9.537, 23.204], [5.894, 9.421, 20.375], [0.473, 6.102, 20.642], [9.625, 0.785, 22.92], [4.419, 2.681, 19.555], [7.095, 7.784, 22.719], [5.473, 1.046, 18.953], [1.896, 9.536, 24.678], [0.298, 7.996, 18.913], [7.146, 6.04, 24.679], [3.004, 7.623, 19.14], [3.019, 9.696, 20.904], [7.09, 4.304, 20.562], [5.455, 7.252, 18.307], [8.26, 4.021, 18.94], [1.574, 7.776, 20.569], [1.504, 4.368, 20.647], [3.261, 6.04, 23.205], [5.848, 0.787, 24.307], [4.704, 9.537, 24.732], [7.143, 2.536, 24.676], [1.86, 1.003, 17.289], [9.578, 9.511, 19.53], [9.956, 6.035, 24.73], [1.845, 4.287, 22.722], [2.85, 1.401, 18.934], [8.512, 2.534, 23.206], [8.512, 6.035, 23.204], [4.702, 2.541, 24.733], [8.306, 7.937, 19.076], [3.04, 2.543, 21.112], [2.951, 4.327, 19.13], [9.622, 4.283, 22.921], [8.383, 0.737, 19.021], [3.262, 2.54, 23.204], [7.095, 0.786, 22.72], [0.174, 2.393, 17.252], [5.847, 4.288, 24.308], [9.613, 2.552, 19.076], [7.092, 4.289, 22.722], [8.228, 5.983, 21.049], [1.845, 0.79, 22.72], [9.623, 7.786, 22.918], [7.01, 7.73, 20.586], [0.656, 6.029, 17.044], [5.548, 4.352, 18.954], [6.915, 0.805, 20.522], [2.974, 5.992, 21.119], [4.374, 7.789, 22.918], [9.955, 9.535, 24.731], [1.65, 0.784, 20.631], [0.294, 4.331, 18.944], [4.244, 6.026, 19.477], [8.272, 9.579, 21.115], [3.061, 9.998, 17.069], [2.96, 7.6, 15.698], [6.24, 5.727, 16.974], [4.086, 4.848, 16.437], [8.293, 2.504, 21.022], [3.83, 3.648, 14.664], [6.102, 6.482, 14.841], [6.686, 10.216, 16.451], [5.719, 6.132, 20.796], [9.76, 5.699, 14.691], [9.738, 1.666, 14.117], [1.753, 4.248, 17.24], [0.478, 2.487, 20.619], [2.552, 2.42, 15.97], [9.316, 3.862, 12.074], [4.169, 9.533, 19.009]]}, "structure_after_r2SCAN": {"cell_angstrom": [10.5, 10.5, 30.0], "elements": "Si Si O O O O Si Si O Si Si Si O O Si O O O O O Si Si Si O Si Si O O Si Si O Si O O O O O Si Si O O O O O O O O O O O Si O Si O O O Si O O O Si O O O O O O O O Si Si O O O O O O O O Hf Hf O Hf Hf O O Hf O O Hf Hf O O O Hf O O O O O O O Hf O O Hf Hf Hf Hf O O Hf Hf O O O Hf Hf O O O O O O Hf O O Hf Hf O O O O Hf O O Hf O O O Hf O Hf O O Cs Gd O O Gd O Cs O Cs Cs Gd O O O Gd", "tags": "0101000101110111110101010110000011101111000110111011010110100001100110101222221122222221122112121212111111122221122122211121221212122111112211111111111111111111", "positions_angstrom": [[0.085, 1.847, 6.339], [1.025, 8.128, 9.35], [5.733, 1.923, 9.001], [1.332, 2.688, 11.411], [9.48, 2.924, 5.707], [9.494, 8.159, 6.278], [8.336, 3.964, 6.334], [1.061, 8.936, 12.337], [6.788, 7.422, 6.049], [2.997, 2.564, 11.286], [6.859, 2.044, 10.163], [3.544, 10.356, 12.327], [6.843, 3.628, 5.76], [3.425, 6.365, 11.607], [4.508, 7.516, 11.285], [2.54, 5.362, 13.977], [5.848, 7.205, 12.118], [10.012, 9.324, 12.711], [8.656, 5.58, 6.23], [8.159, 7.522, 13.216], [0.212, 9.227, 6.63], [0.298, 3.914, 11.191], [4.4, 2.756, 8.606], [4.809, 0.219, 13.284], [8.275, 7.118, 6.71], [8.744, 7.178, 9.81], [1.258, 8.942, 10.73], [4.267, 8.167, 5.267], [3.259, 9.254, 6.018], [3.869, 7.798, 8.386], [1.657, 8.867, 5.906], [5.261, 3.991, 6.021], [6.762, 1.88, 13.981], [8.263, 5.85, 10.587], [1.396, 7.47, 12.934], [4.216, 2.88, 5.396], [3.286, 0.954, 11.184], [6.353, 0.765, 12.956], [6.791, 6.603, 13.3], [3.531, 3.223, 9.88], [1.594, 2.156, 5.79], [10.28, 0.24, 6.143], [2.362, 7.375, 8.814], [4.803, 7.726, 9.708], [2.055, 10.057, 13.02], [8.092, 7.309, 8.331], [8.37, 1.682, 9.607], [3.727, 3.198, 12.523], [7.022, 3.562, 10.726], [3.715, 9.208, 7.588], [7.974, 4.57, 11.53], [8.398, 8.475, 10.764], [5.203, 6.975, 5.946], [7.225, 5.085, 12.864], [8.313, 3.641, 7.915], [7.464, 9.989, 12.94], [8.469, 8.865, 12.352], [0.012, 2.103, 7.94], [10.351, 7.047, 9.613], [4.516, 6.73, 7.386], [3.172, 1.799, 6.066], [5.078, 5.465, 5.321], [3.427, 1.845, 7.678], [1.068, 5.253, 11.647], [10.147, 3.809, 9.721], [3.462, 0.288, 5.51], [4.916, 3.97, 7.633], [3.903, 8.915, 11.745], [6.388, 1.096, 11.354], [9.313, 2.744, 8.808], [2.164, 6.037, 12.585], [0.502, 9.185, 8.248], [0.654, 10.297, 20.761], [4.548, 5.013, 22.621], [2.072, 3.258, 24.379], [4.88, 6.763, 24.432], [10.13, 3.256, 24.433], [2.072, 6.76, 24.379], [5.97, 3.25, 20.698], [10.14, 7.049, 18.185], [3.438, 10.26, 22.906], [7.32, 10.262, 24.377], [6.026, 8.509, 24.007], [0.774, 5.005, 24.008], [4.548, 1.511, 22.622], [2.02, 8.511, 22.42], [0.773, 8.507, 24.007], [0.617, 1.202, 18.625], [8.644, 6.799, 16.886], [0.776, 1.506, 24.008], [8.688, 10.259, 22.905], [6.127, 10.058, 19.915], [0.646, 6.933, 20.233], [9.8, 1.508, 22.621], [4.547, 3.356, 19.324], [7.271, 8.506, 22.42], [5.641, 1.777, 18.697], [2.072, 10.258, 24.379], [0.602, 8.881, 18.583], [7.322, 6.762, 24.38], [3.283, 8.366, 18.867], [3.184, 10.429, 20.605], [7.254, 4.936, 20.297], [5.646, 7.603, 17.812], [8.151, 4.495, 18.485], [1.834, 8.57, 20.271], [1.59, 5.158, 20.355], [3.437, 6.762, 22.906], [6.023, 1.509, 24.008], [4.88, 10.259, 24.432], [7.318, 3.258, 24.377], [1.915, 1.62, 17.041], [9.782, 10.266, 19.312], [10.131, 6.757, 24.43], [2.02, 5.01, 22.422], [3.028, 2.029, 18.624], [8.687, 3.256, 22.907], [8.688, 6.757, 22.905], [4.878, 3.263, 24.434], [8.595, 8.644, 18.829], [3.204, 3.192, 20.834], [3.046, 5.027, 18.908], [9.798, 5.005, 22.622], [8.546, 1.424, 18.78], [3.438, 3.262, 22.905], [7.27, 1.509, 22.421], [0.268, 3.098, 16.944], [6.023, 5.011, 24.009], [9.741, 3.268, 18.76], [7.268, 5.011, 22.423], [8.392, 6.63, 20.727], [2.021, 1.512, 22.421], [9.799, 8.508, 22.618], [7.257, 8.424, 20.336], [0.993, 6.779, 16.771], [5.65, 5.011, 18.873], [7.07, 1.483, 20.207], [3.103, 6.734, 20.835], [4.549, 8.511, 22.619], [10.13, 10.257, 24.432], [1.81, 1.553, 20.369], [0.307, 5.084, 18.657], [4.421, 6.731, 19.197], [8.43, 10.287, 20.847], [2.962, 10.547, 16.776], [3.408, 8.063, 15.488], [6.629, 5.876, 16.952], [4.321, 5.03, 16.39], [8.488, 3.272, 20.722], [4.196, 3.852, 14.553], [6.211, 6.515, 14.762], [7.338, 9.525, 16.302], [5.875, 6.95, 20.498], [9.912, 5.606, 14.692], [9.715, 1.697, 14.188], [2.02, 4.886, 16.911], [0.66, 3.255, 20.3], [2.649, 2.889, 15.705], [9.384, 3.871, 12.074], [4.296, 10.376, 18.662]]}, "run_times": ["melt and quench of 2 cells with the learned potential PET-MAD, 64 runs (160 atoms): 2,176 to 5,678 s each on 4 vCPUs (AMD EPYC, Intel Xeon).", "r²SCAN relaxation in VASP, 126 runs (160 atoms): 1,190 to 7,216 s each on 16 vCPUs (AMD EPYC, Intel Xeon).", "HSE06 single point in VASP, 4 runs (160 atoms): 1,273 to 1,780 s each on 16 vCPUs (AMD EPYC, Intel Xeon)."]}